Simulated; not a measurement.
{"formula": "Y3Mg3Ir2Ag", "space_group": "P-62m", "property": "optical response and colour of a metal", "method": {"name": "r²SCAN", "program": "dft", "known_error": "In our tests on 21 metals, its reflectance near 633 nm missed the measured one by 4 percentage points in the median, but by 19 to 28 in copper, TiN and AuAl₂, and in an earlier test by 38 in VN."}, "notes": ["The spectrum is that of independent particles, without local fields or spin–orbit coupling. The free electrons' damping isn't calculated, but taken as 0.1 eV. The transitions between bands are smeared by 0.1 eV, and their lifetimes, which would smooth peaks and dips, are left out.", "A reflectance is a flat surface's at normal incidence, and the colour is that of its mirror reflection in daylight. They and ε are means over polarisations. The film is free-standing and has that mean ε, and the sunlight is AM1.5G. The sphere is far smaller than the wavelength, and a value for a range is a mean over photon energy. The dip is the lowest clear local minimum from 390 to 750 nm, and its place is only rough.", "The lowest plasmon is taken as the first energy at which ε₁ rises through zero with an ε₂ under 2, or under 5 if that zero is sharp. The strongest peak of energy loss can lie far higher. Over 8 eV ε₁ often grazes zero, so the plasmon can be many eV wide, and another zero could have counted. Its energy hasn't been tested against measurement."], "values": {"unscreened_plasma_energy_of_free_electrons_eV": 3.26, "least_unscreened_plasma_energy_over_polarisations_eV": 2.7, "polarisation_of_plasmon_and_onset": "along c", "lowest_plasmon_eV": 12.69, "interband_onset_eV": null, "reflectance_percent": {"450 nm": 58, "550 nm": 59, "633 nm": 58, "650 nm": 60}, "permittivity_at_633_nm": {"ε1": -4.6, "ε2": 18}, "dip_in_reflectance": {"wavelength_nm": 610, "reflectance_percent": 56}, "interband_ε2": {"0.5 eV": 84, "0.75 eV": 56, "1 eV": 43, "1.25 eV": 32, "1.5 eV": 21, "2 eV": 18, "3 eV": 11, "5 eV": 4.3}, "plasmonic_quality_−ε1/ε2_at_633_nm": 0.25, "colour_CIELAB": {"L*": 81, "a*": -2, "b*": 0, "C*": 2}, "sunlight_absorbed_by_an_opaque_piece_percent": 37, "daylight_through_a_10_nm_film_percent": 23, "width_of_hyperbolic_range_eV": 0.0, "absorption_of_a_small_sphere_in_water_um2_per_um3": {"400 to 700 nm": 17, "700 to 1350 nm": 5.2}, "mean_interband_ε2_from_800_to_2500_nm": 43}, "structure": {"cell": {"a": 7.401, "c": 4.034}, "sites": [["Y", "3f", 0.4215, 0, 0], ["Mg", "3g", 0.7469, 0, 0.5], ["Ir", "2d", "1/3", "2/3", 0.5], ["Ag", "1a", 0, 0, 0]], "relaxed_in": "r²SCAN", "starting_structure": "a calculated one from the Open Quantum Materials Database"}, "ground_state": {"method": "r²SCAN", "program": "dft", "energy_above_hull_meV_per_atom": 12, "magnetic_order": "none"}, "notes_on_the_results": {"notes": ["The free electrons' plasma energy is 3.26 eV (2.7 across c and 4.2 along c). The plasmon is given for light polarised along c, where the crystal conducts best. That polarisation's ε₁ first rises through zero at 1.41 eV, but with an ε₂ of 19 that is too damped to count as a plasmon. The lowest zero that is sharp, or has little loss, is the plasmon at 12.69 eV.", "For light polarised along c, the ε₂ of the transitions between bands is already over 1 at 0.3 eV, the lowest energy that is looked at, so no onset is given. A clear window, in which it stays under 1 just above the plasmon, is looked for only where the plasmon lies under 5 eV.", "At 633 nm, depending on the polarisation, it reflects 60% across c and 53% along c, a contrast of 7 points.", "The absorption of a small sphere of it in water has no strong, clear peak between 0.5 and 5 eV, but rises to 117 μm² per μm³ by 5 eV. The sphere's plasmon needs ε₁ near −3.5 and a small ε₂.", "From 1.42 eV to 1.67 eV, ε₁ is negative for one polarisation and positive for another, and that is the widest of several such stretches. But to count as hyperbolic it has to be larger in size than ε₂ in both, and no such range is 0.05 eV wide. Within that stretch it comes nearest at 1.56 eV, where ε is −8.1 + 23i across c and 2.1 + 21i along c."]}, "run_times": {"this_property": ["r²SCAN single point with independent-particle optics (9 atoms, 396 k-points, 140 bands, k·p interpolation between the k-points): 1.7 min on 4 vCPUs (AMD EPYC)."]}}